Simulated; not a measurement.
{"formula": "Lu2S2BrCl", "space_group": "Pmm2", "property": "one free layer's structure and bands, and the energy to peel it off the crystal", "method": {"name": "r²SCAN+rVV10, with HSE06 for the gap that is marked so", "program": "dft", "known_error": "In our tests its exfoliation energies lay within the wide scatter of measurements for three crystals and 35% under the one measurement for a fourth, the gaps of 11 monolayers were on average a fifth narrower than tunnelling spectra give on a substrate (which itself narrows them), and the ionisation energies of three dichalcogenides were within 0.15 eV of the usual values on a substrate, so that with the narrow gaps their affinities came out 0.4 to 0.6 eV too large, while wide-gap BN's ionisation energy was 1.5 eV too small. Those tests were all without HSE06."}, "notes": ["The layer is polar, so its ionisation energies and affinities are for its lower face and then its upper one, by the heights in its structure.", "The layer's values leave out spin–orbit coupling.", "The shortest contact between the crystal's layers is Br–Cl.", "The layer was relaxed with about 14 Å of vacuum between its images, keeping its symmetry, and wasn't tested for distortions or unstable vibrations. Its cell is converged to about 0.3% by its stress, with any steps made between relaxations in fixed cells.", "The space group and the ground state are the bulk crystal's, as are the sizes of the errors in the later notes, though their warnings about the method hold for the layer too.", "The remaining notes are on the crystal's structure and ground state.", "The gap in r²SCAN+rVV10 is typically 20 to 30% too narrow, by our tests."], "caution": "Some of these results are doubtful; see the notes after them.", "structure": {"free_layer": {"layer_group_in_its_standard_setting": "pmm2", "cell": {"a": 3.879, "b": 5.247, "gamma": 90.0}, "columns": ["element", "x", "y", "height_Å"], "atoms": [["Lu", 0.0, 0.0, -1.203], ["Lu", 0.5, 0.5, 1.003], ["S", 0.0, 0.5, -0.84], ["S", 0.5, 0.0, 0.648], ["Br", 0.0, 0.5, 2.94], ["Cl", 0.5, 0.0, -2.94]], "relaxed_in": "r²SCAN+rVV10"}, "bulk_crystal": {"cell": {"a": 3.894, "b": 5.257, "c": 7.699}, "sites": [["Lu", "1a", 0, 0, 0], ["Lu", "1d", 0.5, 0.5, 0.2841], ["S", "1b", 0, 0.5, 0.0463], ["S", "1c", 0.5, 0, 0.2403], ["Br", "1b", 0, 0.5, 0.5349], ["Cl", "1c", 0.5, 0, 0.7761]], "relaxed_in": "r²SCAN+rVV10", "starting_structure": "a calculated one, made by putting other elements into a structure from the Materials Project or the Crystallography Open Database and relaxing it with the learned potential PET-OMat"}}, "values": {"exfoliation_energy_meV_per_Å2": 14.0, "exfoliation_energy_meV_per_atom": 48, "layer_band_gap_eV": 3.32, "layer_gap_is_direct": true, "layer_valence_top_at": "Γ", "layer_conduction_bottom_at": "Γ", "layer_band_gap_hse06_eV": 3.99, "layer_ionisation_energy_eV": [7.01, 7.06], "layer_electron_affinity_eV": [3.7, 3.74], "layer_step_in_vacuum_level_eV": 0.05, "layer_magnetic_order": "none", "layer_thickness_between_outermost_nuclei_Å": 5.88, "layer_strain_when_freed_percent": {"least": -0.4, "greatest": -0.2}, "layer_spacing_in_the_crystal_Å": 7.7, "shortest_contact_between_layers_Å": 3.76}, "ground_state": {"method": "r²SCAN+rVV10", "program": "dft", "energy_above_hull_meV_per_atom": 1, "magnetic_order": "none"}, "notes_on_the_results": {"notes": ["Where the edges lie is less sure than the gap, since other valleys may come close.", "In HSE06, by the DFT code, at the same positions and without spin–orbit coupling or a dipole correction, the layer's gap is 3.99 eV, direct or nearly so. The crystal's gap in HSE06 is 3.83 eV.", "The remaining notes are on the crystal's structure and ground state.", "The crystal's relaxation moved far from the starting structure."]}, "run_times": {"this_property": ["r²SCAN+rVV10 single point, 5 runs (6 atoms): from 12 s (30 k-points, cell with vacuum) to 17 s (120 k-points) on 4 vCPUs (Intel Xeon), summing to 77 s.", "r²SCAN+rVV10 relaxation in a fixed cell, 4 runs (6 atoms, 30 k-points, cell with vacuum): from 23 s (4 steps) to 25 s (5 steps) on 4 vCPUs (Intel Xeon), summing to 96 s.", "r²SCAN+rVV10 single point with band energies, 2 runs (6 atoms, 30 k-points, cell with vacuum): 15 s (bands at 9 k-points) and 31 s (bands at 50 k-points) on 4 vCPUs (Intel Xeon).", "HSE06 single point with band energies (6 atoms, 18 k-points, bands at 3 k-points, cell with vacuum): 9 s on 16 vCPUs (AMD EPYC).", "HSE06 single point (6 atoms, 32 k-points): 7 s on 16 vCPUs (AMD EPYC).", "Together these used 19 vCPU-minutes."]}}